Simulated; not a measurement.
{"formula": "Li2Ca3Cl8", "space_group": "Cmce", "property": "refractive index and optical absorption", "method": {"name": "r²SCAN+rVV10 by independent particles, moved to HSE06's gap, without excitons, local fields, phonons or spin–orbit coupling", "program": "dft", "known_error": "In our tests on 54 crystals with direct gaps over 1.2 eV, it missed the refractive index measured below the gap by 3% on average, while Abbe numbers were about a quarter too high, and absorption near the edge was often only half the measured."}, "notes": ["The onsets rest on HSE06's gap, which is too narrow in such halides, and leave out excitons, which lower a real edge and so take back part of that error. In our tests on five, that gap lay from 1.5 eV under the measured edge of absorption to 0.3 above it.", "The remaining notes are on the crystal's structure and ground state.", "The gap of a halide in r²SCAN+rVV10 is typically 25 to 35% too narrow, by our tests."], "values": {"refractive_index_at_long_wavelengths": 1.64, "electronic_permittivity": 2.7, "refractive_index_at_589_nm": 1.66, "refractive_index_at_589_nm_by_polarisation": {"along a": 1.67, "along b": 1.65, "along c": 1.66}, "birefringence_at_long_wavelengths": 0.013, "birefringence_at_589_nm": 0.014, "abbe_number": 50, "onset_of_direct_absorption_at_1_per_μm_eV": 7.31, "onset_above_band_gap_eV": 0.37, "onset_of_direct_absorption_at_10_per_μm_eV": 7.67, "direct_absorption_at_589_nm_per_μm": 0, "efficiency_of_an_ideal_solar_cell_0.5_μm_thick_by_direct_absorption_percent": 0.0}, "structure": {"cell": {"a": 8.061, "b": 14.956, "c": 10.864}, "sites": [["Li", "8f", 0, 0.1129, 0.3929], ["Ca", "4a", 0, 0, 0], ["Ca", "8e", 0.25, 0.3481, 0.25], ["Cl", "8f", 0, 0.0198, 0.7485], ["Cl", "8f", 0, 0.2308, 0.2494], ["Cl", "16g", 0.2478, 0.1235, 0.9966]], "relaxed_in": "r²SCAN+rVV10", "starting_structure": "a calculated one from the Alexandria database"}, "ground_state": {"method": "r²SCAN+rVV10", "program": "dft", "energy_above_hull_meV_per_atom": 36, "magnetic_order": "none"}, "notes_on_the_results": {"notes": ["Every transition is moved up by 1.02 eV, which makes the least direct gap 6.94 eV, as in HSE06. That is also its band gap.", "The transition across r²SCAN+rVV10's least direct gap, at Γ, is forbidden or nearly so: its Kane energy 2|p|²/m is under 0.01 eV. The first transition at that point whose mean Kane energy is 1 eV or more lies 0.34 eV higher.", "Direct absorption that is under 1 per μm, but can still matter in a thick piece, begins at the least direct gap of 6.94 eV.", "Some polarisation reaches 1 per μm at 7.21 eV, and at 7.52 eV all of them do, a spread of 0.31 eV. By axis, it is first reached at 7.52 eV along a, 7.21 eV along b and 7.34 eV along c. In between, the strongest absorption falls back to 0.94 per μm, at 7.24 eV.", "Up to 14 eV, the mean ε₂, smoothed by 0.1 eV, has peaks of 3.8 at 8.5 eV and 4.9 at 10.1 eV."]}, "run_times": {"this_property": ["HSE06 single point with band energies (26 atoms, 12 k-points, bands at 3 k-points): 48 s on 32 vCPUs (Intel Xeon).", "r²SCAN+rVV10 single point with independent-particle optics (26 atoms, 32 k-points, 251 bands, k·p interpolation between the k-points): 3.4 min on 16 vCPUs (Intel Xeon).", "r²SCAN+rVV10 single point with independent-particle optics (26 atoms, 32 k-points, 1 k-point for the optics, 105 empty bands): 13 s on 16 vCPUs (AMD EPYC).", "Together these used 83 vCPU-minutes."]}}